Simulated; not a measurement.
{"material": "amorphous Ge₄₁As₂₀Te₃₁Se₈", "nominal_atomic_percent": {"As": 20.0, "Ge": 41.0, "Se": 8.0, "Te": 31.0}, "how_its_cells_were_made": "A learned potential (a NEP) cooled 6 melts of about 100 atoms (starting temperature 1200 K) at 0.7 K/ps, under 0.3 GPa, and another, PET-MAD, annealed them. VASP, in r²SCAN+rVV10 without spin, then relaxed each glass's atoms and volume at 0 K. The melts were cooled under a load, which was chosen to bring six trial glasses near their measured densities. So fast a quench leaves more disorder than a real glass has, and the composition may really crystallise or unmix.", "cell": "Number 3 of 6. One cell's values scatter about the glass's.", "atoms_in_the_cell": {"As": 20, "Ge": 41, "Se": 8, "Te": 31}, "structure": {"method": "A learned potential's quench, last relaxed in r²SCAN+rVV10 by our DFT code.", "cubic_cell_side_angstrom": 14.394, "positions_angstrom": {"As": [[2.51, 5.7, 12.64], [14.13, 11.8, 3.72], [2.01, 1.94, 11.27], [4.0, 1.7, 0.34], [4.18, 5.43, 0.0], [13.72, 9.73, 4.96], [6.84, 13.63, 7.14], [0.65, 0.83, 0.89], [13.14, 9.66, 11.51], [13.87, 8.58, 2.77], [2.11, 11.86, 3.09], [3.44, 11.77, 5.16], [1.05, 9.28, 12.15], [2.0, 2.89, 1.32], [2.9, 14.33, 7.99], [13.84, 6.07, 0.37], [13.21, 12.14, 11.77], [13.91, 12.95, 5.91], [10.25, 1.8, 6.15], [13.37, 0.23, 8.31]], "Ge": [[1.89, 8.37, 3.15], [11.67, 2.15, 8.28], [13.77, 6.03, 3.03], [8.74, 8.06, 3.54], [10.81, 2.21, 3.28], [8.52, 8.9, 10.4], [1.11, 10.82, 14.19], [10.12, 4.01, 9.4], [0.94, 4.29, 13.97], [1.77, 6.22, 6.35], [8.78, 13.71, 1.74], [8.48, 1.15, 0.04], [1.84, 14.31, 2.91], [2.26, 0.6, 13.39], [7.94, 1.46, 7.08], [6.41, 4.59, 7.86], [1.77, 12.43, 6.89], [11.7, 5.84, 12.16], [0.36, 0.53, 4.8], [1.02, 12.5, 10.65], [9.54, 9.74, 12.61], [7.35, 12.56, 12.38], [5.52, 6.97, 10.0], [12.13, 12.92, 9.65], [10.98, 1.41, 14.02], [2.22, 1.39, 6.13], [8.55, 4.33, 4.11], [8.0, 12.95, 5.11], [5.78, 7.0, 13.36], [1.22, 7.44, 13.76], [13.28, 3.68, 6.73], [11.29, 10.34, 4.79], [8.59, 11.2, 2.01], [14.36, 3.07, 12.07], [9.35, 10.23, 8.33], [12.86, 8.66, 9.14], [7.87, 9.84, 0.09], [8.34, 12.48, 8.72], [7.91, 6.57, 7.15], [1.08, 0.35, 9.6], [9.48, 4.98, 0.38]], "Se": [[7.97, 3.11, 1.27], [10.06, 4.22, 6.16], [11.77, 10.84, 8.33], [6.57, 11.82, 10.28], [6.03, 11.3, 13.92], [7.64, 0.35, 3.58], [6.87, 7.83, 0.92], [4.33, 5.12, 9.04]], "Te": [[7.68, 2.73, 9.4], [7.01, 10.79, 4.05], [11.39, 14.24, 1.93], [13.43, 6.29, 6.38], [6.82, 6.43, 4.69], [11.02, 10.29, 2.22], [10.58, 12.82, 5.58], [12.94, 0.87, 12.34], [3.85, 1.18, 4.09], [10.04, 8.35, 5.92], [7.34, 5.86, 11.6], [2.23, 5.79, 3.61], [6.79, 0.69, 12.51], [2.83, 12.5, 12.61], [3.3, 9.15, 5.23], [13.62, 4.93, 10.4], [10.14, 3.55, 11.99], [9.88, 12.32, 12.99], [3.0, 8.94, 0.76], [1.56, 3.6, 7.37], [13.44, 2.68, 4.15], [6.2, 2.95, 5.76], [11.86, 9.0, 13.68], [4.6, 8.68, 11.75], [10.62, 7.24, 9.85], [11.76, 3.55, 0.9], [5.06, 3.39, 13.02], [1.57, 10.68, 8.84], [9.92, 14.3, 9.83], [10.46, 6.08, 2.8], [6.28, 8.51, 8.06]]}}, "density": {"method": "The volume that VASP's r²SCAN+rVV10 gave after the learned potential's quench.", "known_error": "It was about 4% under the measured density in 32 chalcogenide glasses and films.", "g_per_cm3": 5.05}, "thermal_conductivity": {"method": "Calculated by the harmonic theory of Allen and Feldman, in r²SCAN+rVV10 without spin, by our plane-wave PAW DFT code. That relaxed the cell's atoms again at its volume, to 0.003 eV/Å, and found its force constants by perturbation theory, at 300 eV and Γ. They were interpolated to 4×4×4 wavevectors. The long-ranged forces of the Born charges are left out in this cell, where the filled and empty levels at that k-point, which may be a defect's, lie within 0.5 eV, and the levels there are smeared by 0.05 eV. A mode's diffusivity sums its couplings to the others by the heat flux, and we gave that sum's delta function a Gaussian's standard deviation of 0.39 meV, which is four spacings of the lower half of the modes. The modes have Bose–Einstein statistics, and the structure is frozen at every temperature. Anharmonicity, the long free paths of sound waves, any electrons' heat and a film's interfaces are left out.", "known_error": "It usually reads low, and it failed its check on changes. For about 35 chalcogenide glasses and films at room temperature, it gave a median of about 0.75 of the measured value, and 0.6 to 1.15 for eight in ten. Most bulk selenides read about 0.7, as did Ge₂Sb₂Te₅, the best-measured film, while one laboratory's films and two Te-rich glasses mostly read high. It followed the changes among bulk Ge–Ga–Se glasses, but among like tellurides it did worse than assuming none. Other temperatures are unchecked, and many such glasses soften or crystallise below 600 K.", "at_300_k_w_per_m_k": 0.15, "along_x_y_and_z_at_300_k_w_per_m_k": [0.0928, 0.184, 0.171], "by_temperature_w_per_m_k": {"100 K": 0.136, "150 K": 0.144, "200 K": 0.147, "250 K": 0.149, "300 K": 0.15, "400 K": 0.151, "500 K": 0.151, "600 K": 0.151}}, "run_times": ["r²SCAN+rVV10 relaxation, perturbation theory and Allen–Feldman sums in our DFT code (100 atoms): 995 s on 16 vCPUs (AMD EPYC)."]}